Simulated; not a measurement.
{"material": "amorphous Ti₅₁Nb₃₅Ta₁₄ oxide", "nominal_atomic_percent": {"Nb": 10.79, "O": 69.18, "Ta": 4.31, "Ti": 15.72}, "how_its_cells_were_made": "The learned potential PET-MAD-S 1.6 cooled 6 melts of about 102 atoms (starting temperature 3300 to 3700 K) at 72 to 81 K/ps, with its pressure corrected to DFT's, to 45% of their starting temperature, and then to 300 K in a few ps. VASP, in r²SCAN+rVV10 without spin, then relaxed each glass's atoms and volume at 0 K. Springs kept the hot anions from pairing. So fast a quench leaves more disorder than a real glass has, and the composition may really crystallise or unmix.", "cell": "Number 4 of 6. One cell's values scatter about the glass's.", "atoms_in_the_cell": {"Nb": 11, "O": 72, "Ta": 5, "Ti": 16}, "structure": {"method": "A learned potential's quench, last relaxed in r²SCAN+rVV10 by our DFT code.", "cubic_cell_side_angstrom": 10.902, "positions_angstrom": {"Nb": [[7.96, 3.65, 5.98], [10.59, 6.22, 6.07], [0.72, 6.2, 2.78], [4.63, 1.03, 10.7], [9.91, 10.63, 8.11], [0.73, 3.05, 0.63], [8.64, 7.84, 1.06], [10.22, 4.51, 8.72], [3.74, 7.95, 8.69], [7.17, 8.78, 8.87], [7.86, 1.78, 9.14]], "O": [[7.14, 2.35, 7.44], [8.28, 3.97, 8.97], [5.91, 2.86, 5.57], [6.03, 4.75, 10.52], [8.08, 10.78, 8.94], [9.7, 1.64, 8.53], [7.64, 8.93, 10.68], [9.7, 6.27, 8.06], [4.34, 7.14, 7.14], [10.38, 7.26, 1.97], [5.94, 1.19, 9.35], [8.15, 6.89, 2.87], [8.09, 4.16, 1.81], [1.56, 9.82, 2.1], [3.49, 3.18, 6.59], [10.67, 5.44, 4.16], [1.0, 4.95, 1.2], [9.16, 8.73, 8.23], [5.91, 6.96, 1.41], [2.56, 5.06, 3.27], [2.94, 0.69, 4.59], [4.5, 5.39, 5.16], [10.26, 3.81, 10.45], [2.16, 7.22, 1.31], [0.79, 3.62, 8.02], [8.19, 6.27, 0.26], [0.56, 5.94, 9.57], [5.2, 8.76, 9.42], [1.32, 7.61, 3.93], [8.63, 0.68, 2.73], [9.69, 4.41, 6.54], [8.8, 1.98, 5.22], [1.11, 1.71, 10.21], [10.38, 2.45, 1.85], [1.44, 3.02, 4.72], [4.03, 3.05, 3.76], [2.0, 7.99, 9.86], [7.01, 6.95, 8.72], [6.56, 7.73, 4.99], [7.06, 5.07, 6.87], [3.16, 10.78, 10.67], [4.31, 9.24, 5.57], [1.5, 9.65, 5.49], [3.58, 6.04, 9.48], [5.45, 4.57, 2.44], [2.29, 3.99, 10.19], [4.41, 2.78, 0.57], [0.64, 7.54, 7.1], [1.64, 5.47, 5.99], [7.65, 9.19, 2.37], [5.71, 0.21, 1.05], [3.03, 9.43, 7.83], [9.91, 9.28, 3.86], [4.77, 0.63, 6.64], [4.04, 7.5, 3.56], [3.71, 5.34, 0.88], [4.06, 8.8, 1.12], [2.18, 2.52, 1.97], [8.0, 1.98, 0.11], [5.57, 10.77, 3.86], [10.09, 8.14, 10.64], [9.27, 7.29, 5.43], [6.7, 2.05, 2.72], [7.52, 4.29, 4.34], [0.45, 9.78, 8.86], [0.29, 0.56, 3.9], [10.03, 10.69, 6.32], [1.88, 0.97, 7.4], [5.23, 4.11, 8.36], [7.75, 10.16, 4.88], [6.59, 9.54, 7.2], [3.76, 2.29, 9.05]], "Ta": [[4.81, 7.26, 5.25], [2.82, 4.34, 5.19], [9.33, 0.33, 4.52], [10.85, 7.82, 8.94], [2.84, 10.62, 6.3]], "Ti": [[5.07, 2.46, 7.2], [4.2, 4.16, 9.98], [1.92, 2.3, 8.68], [6.78, 5.35, 1.18], [6.77, 10.85, 2.58], [4.16, 7.11, 1.81], [0.83, 9.35, 3.78], [5.96, 3.33, 3.75], [8.2, 8.16, 4.08], [2.08, 6.0, 10.7], [8.46, 2.45, 1.79], [2.41, 9.21, 0.64], [3.58, 3.9, 2.16], [5.86, 10.27, 5.69], [1.77, 1.66, 3.68], [6.84, 5.12, 8.66]]}}, "density": {"method": "The volume that VASP's r²SCAN+rVV10 gave after the learned potential's quench.", "known_error": "It was 4% from the measured density (root mean square) in 45 oxide glasses and dense films.", "g_per_cm3": 4.93}, "thermal_conductivity": {"method": "Calculated by the harmonic theory of Allen and Feldman, in r²SCAN+rVV10 without spin, by our plane-wave PAW DFT code. That relaxed the cell's atoms again at its volume, to 0.003 eV/Å, and found its force constants by perturbation theory, at 500 eV and Γ. They were interpolated to 4×4×4 wavevectors, with the long-ranged forces of the Born charges. A mode's diffusivity sums its couplings to the others by the heat flux, and we gave that sum's delta function a Gaussian's standard deviation of 1.1 meV, which is four spacings of the lower half of the modes. The modes have Bose–Einstein statistics, and the structure is frozen at every temperature. Anharmonicity, the long free paths of sound waves, any electrons' heat and a film's interfaces are left out.", "known_error": "It usually reads low, and it failed its check on films. For about 55 bulk oxide glasses at room temperature, it gave a median 0.8 of the measured value, and 0.65 to 1.1 for eight in ten. About a quarter of those were measured as diffusivities, which we multiplied by our own heat capacities. For 19 oxide and nitride films the median was 0.8 too, but that range was 0.5 to 1.6, and it predicted the changes between one laboratory's films no better than assuming none. In–Zn and In–Ga–Zn oxides read 0.45 to 0.75, and no oxide of Hf or Zr could be checked. Other temperatures are nearly unchecked, and the cold values can be much lower still, as Si₃N₄'s was at 100 K.", "at_300_k_w_per_m_k": 0.929, "along_x_y_and_z_at_300_k_w_per_m_k": [0.883, 0.855, 1.05], "by_temperature_w_per_m_k": {"100 K": 0.443, "150 K": 0.627, "200 K": 0.761, "250 K": 0.858, "300 K": 0.929, "400 K": 1.02, "500 K": 1.08, "600 K": 1.11}}, "dielectric_response": {"method": "Perturbation theory in r²SCAN+rVV10 by our DFT code, on a shifted 2×2×2 mesh, with the ions' part from the harmonic modes at Γ. One soft mode can dominate that part in a cell.", "known_error": "These weren't themselves checked against measurements. In 356 oxide cells both constants were a median 2% above those of a method in VASP, whose static constant erred by about 25% against measured oxides. That one was 1.6 to 1.8 times too high for five of nine films with much La or Zr, and only 0.4 to 0.6 of the four highest measured constants, those of Nb₂O₅, SrTa₂O₆, LaLuO₃ and a bismuth borate.", "electronic_dielectric_constant": 5.18, "static_dielectric_constant": 26.1, "mean_born_charges_e": {"Nb": 6.43, "O": -2.63, "Ta": 6.89, "Ti": 5.25}}, "run_times": ["r²SCAN+rVV10 relaxation, perturbation theory with a field and Allen–Feldman sums in our DFT code (104 atoms): 610 s on 16 vCPUs (AMD EPYC)."]}